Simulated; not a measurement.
{"formula": "BAs", "crystal": "BAs", "space_group": "F-43m", "property": "how much a point defect lowers the lattice thermal conductivity", "of": {"defect": "Cr on B's site", "site": "4a (0, 0, 0)", "charge": 1, "unpaired_electrons": 2, "guest's_distance_from_that_site_in_r²SCAN_Å": 0.0, "masses_amu": {"Cr": 52.0, "B": 10.8}, "1e20_per_cm3_as_percent_of_the_atoms": 0.14}, "series": ["Defects on B's site in BAs, at a charge of +1, as scatterers of heat", "Cr on B's site in BAs, at each charge, as a scatterer of heat", "Cr on B's site in different crystals, at a charge of +1, as a scatterer of heat"], "method": {"programs": "VASP 6.6.1 for the forces, phono3py 4.13 for three-phonon scattering and the Boltzmann equation, FourPhonon 1.3 for four-phonon scattering, and our own scripts for the sum over the three lowest branches, isotope scattering (by Tamura's formula), relaxations, force constants and T-matrix", "steps": ["The defect's spin and starting structure were taken from a separate search of ours in VASP, among several structures. By that search's energies in r²SCAN, set against HSE06's band edges, this is its stable charge for Fermi levels from 0 to 0.64 eV above the valence-band top, in a gap of 1.83 eV.", "It was relaxed in r²SCAN in supercells of 64 and 216 sites, and from r²SCAN's structure in HSE06 and in PBEsol in 64, each at that method's own lattice constants, in a uniform background charge, with its spin held. Since one k-point can distort a defect in the small supercell, r²SCAN relaxed it there with 4 symmetric ones, and the force that one alone then leaves was taken out of the other two methods' relaxations. Its distances and stretching constants are given for the large supercell in r²SCAN, and for the small one in the other two. ", "In each of those, force constants were calculated for the guest and its first neighbours, and for any far-moved or spin-bearing atoms and their neighbours, by moves of ±0.02 Å, with symmetry used for equivalent atoms. In r²SCAN's small supercell that was done for the nearest 17 atoms, out to about the second neighbours, and every method takes the outer ones' part from there. HSE06 and PBEsol take the change from the small supercell to the large one from r²SCAN. Further out, to about 9 Å, the change in the force constants comes from the defect's strain and the pure crystal's third-order constants.", "Each phonon's rate of scattering is the T-matrix's, which holds to all orders for one defect in an endless crystal (after Mingo and others, 2010). It's averaged over the defect's orientations, multiplied by the concentration, and added to the phonon's other rates. A rate that is given for a frequency is a weighted mean over the phonons within about 12% of it, each scaled to it as the fourth power (or within about 20% and as the square, for the pure crystal's). So near a sharp resonance it can be far from the rate at that very frequency. Mass and bonds interfere, so their separate parts don't add up to the whole. A resonance here is a frequency at which one scattering channel's phase shift rises through an odd multiple of π/2, where that channel scatters as strongly as it can. It may be sharp or very broad, and is counted only if the shift goes on by at least 0.1π before it falls back. The shifts are found with the crystal's spectrum smoothed over about 0.2% of its highest frequency, so a resonance that needs a sharper feature of that spectrum, such as a flat band's edge, isn't counted. In 200 tests on coarser grids of frequencies and wavevectors, 96% gave the same result within 3%. In the others the lowest resonance moved by up to 60%, or was found on only one grid.", "The pure crystal was relaxed in each method, at 0 K and with no thermal expansion. HSE06's was relaxed in r²SCAN with the hybrid's change in the forces and stress added, as found in a supercell of 64 atoms.", "Its harmonic force constants come from moving each atom by ±0.02 Å, in r²SCAN in a supercell of 216 atoms. HSE06's and PBEsol's are those, plus the method's own difference from r²SCAN in 64 atoms. Each supercell has one k-point, away from Γ, and a cutoff of 420 eV. The dipoles' long-range part has VASP's Born charges in PBEsol, and the electronic permittivity in r²SCAN from our DFT code.", "Its third- and fourth-order constants were fitted to the forces in small, randomly shaken supercells, in r²SCAN and in PBEsol. HSE06 has no fit of its own. It takes r²SCAN's, with the third order multiplied by 1.04, the ratio of the two methods' cubic forces in one shaken supercell.", "The conductivity is the lattice's alone, with three-phonon, four-phonon and natural isotope scattering, and is a mean over directions unless one is named. Relaxation times were summed over a mesh of 29,791 wavevectors, except in the three lowest branches, which our own script summed over 6,000 distinct ones that crowd towards Γ. There the three- and four-phonon rates are interpolated, with the three-phonon ones near Γ calculated on meshes two and four times as fine. For longer waves than were calculated, both are taken to fall as the square of the frequency. What the full solution of the Boltzmann equation adds to the relaxation times' result was taken from a mesh of 9,261 wavevectors, and the tunnelling between branches was added."], "known_error": "This method missed our pass mark against measurements at 300 K. For 11 impurities that give few free carriers, r²SCAN's added thermal resistivity is typically off by a factor of 1.6, either way, where the mark was 1.5. The worst three are off by 2.5 to 3, and the conductivity itself typically by 22%. Of 21 pairs of their samples that differ clearly, 15 are in the right order. A twelfth impurity gave no result. It's much worse for dopants that give free carriers. For five in Si, 3C-SiC and GaN, the measured added resistivity is typically four times r²SCAN's, and can be far more, probably because the carriers' own scattering is left out. So these values aren't those of a crystal with that many free carriers. The change in the force constants is cut off beyond the nearest atoms, in every method alike. Against r²SCAN's own forces for a frozen sound wave, on ten dopants, that put the bonds' part of the scattering off by about 10% in the middle of the acoustic band, and by a typical factor of 1.5 (2.7 at worst) at the lowest frequencies tested, either way. Against published calculations of 12 defects, r²SCAN's added resistivity is within 40% for nine. For three shallow dopants it's about two to four times smaller than theirs, which we haven't explained."}, "results": {"r²SCAN": {"mean_conductivity_at_300_K_without_free_carriers_W_per_m_K": {"pure": 1450, "1e17 per cm³": 1400, "1e18 per cm³": 1130, "1e19 per cm³": 468, "1e20 per cm³": 120, "1e21 per cm³": 35.3}, "defects_per_cm3_that_lower_it_by": {"a tenth": 3.8e+17, "half": 4.2e+18}, "with_1e20_defects_per_cm3": {"fall_at_300_K_percent": 92, "added_thermal_resistivity_at_300_K_m_K_per_kW": 7.7, "conductivity_at_300_K_with_part_of_the_scattering_W_per_m_K": {"the change of mass alone": 350, "the change of the bonds alone": 126}, "other_conductivities_W_per_m_K": {"at 200 K": {"pure": 2620, "with_defects": 155}, "at 400 K": {"pure": 882, "with_defects": 102}, "at 600 K": {"pure": 435, "with_defects": 82.6}, "with boundaries that limit free paths to 20 nm, at 300 K": {"pure": 24.7, "with_defects": 17.2}, "with boundaries that limit free paths to 100 nm, at 300 K": {"pure": 111, "with_defects": 41.5}, "with boundaries that limit free paths to 1000 nm, at 300 K": {"pure": 617, "with_defects": 73.4}}, "below_which_half_of_the_heat_is_carried_by_relaxation_times_at_300_K": {"frequency_THz": {"pure": 5.7}, "free_path_nm": {"pure": 870}}, "mean_scattering_rates_of_phonons_at_300_K_per_ns": {"1.5 THz": {"by_the_defects": 0.91, "by_their_mass_alone": 0.074, "by_their_bonds_alone": 0.75, "in_the_pure_crystal": 3.8}, "2 THz": {"by_the_defects": 4.1, "by_their_mass_alone": 0.26, "by_their_bonds_alone": 2.8, "in_the_pure_crystal": 7.9}, "3 THz": {"by_the_defects": 260, "by_their_mass_alone": 1.9, "by_their_bonds_alone": 44, "in_the_pure_crystal": 8.1}, "4 THz": {"by_the_defects": 100, "by_their_mass_alone": 13, "by_their_bonds_alone": 150, "in_the_pure_crystal": 4.7}, "6 THz": {"by_the_defects": 75, "by_their_mass_alone": 14, "by_their_bonds_alone": 73, "in_the_pure_crystal": 3.8}, "8 THz": {"by_the_defects": 53, "by_their_mass_alone": 5.9, "by_their_bonds_alone": 51, "in_the_pure_crystal": 9.2}}}, "lowest_resonance": {"frequency_THz": 3.0}, "the_guest's_neighbours": [{"to": "4 As", "distance_Å": 2.3, "stretching_constant_eV_per_Å2": 12.5}], "B's_neighbours_in_the_pure_crystal": [{"to": "4 As", "distance_Å": 2.07, "stretching_constant_eV_per_Å2": 8.2}], "principal_stiffnesses_against_moving_that_atom_alone_eV_per_Å2": {"Cr": [17.3, 17.3, 17.3], "B in the pure crystal": [16.8, 16.8, 16.8]}}, "HSE06": {"mean_conductivity_at_300_K_without_free_carriers_W_per_m_K": {"pure": 1620, "1e17 per cm³": 1570, "1e18 per cm³": 1240, "1e19 per cm³": 488, "1e20 per cm³": 117, "1e21 per cm³": 31.8}, "defects_per_cm3_that_lower_it_by": {"a tenth": 3.5e+17, "half": 3.7e+18}, "with_1e20_defects_per_cm3": {"fall_at_300_K_percent": 93, "added_thermal_resistivity_at_300_K_m_K_per_kW": 7.9, "conductivity_at_300_K_with_part_of_the_scattering_W_per_m_K": {"the change of mass alone": 374, "the change of the bonds alone": 122}, "other_conductivities_W_per_m_K": {"at 200 K": {"pure": 2810, "with_defects": 149}, "at 400 K": {"pure": 1010, "with_defects": 101}, "at 600 K": {"pure": 505, "with_defects": 83.8}, "with boundaries that limit free paths to 20 nm, at 300 K": {"pure": 25.3, "with_defects": 17.4}, "with boundaries that limit free paths to 100 nm, at 300 K": {"pure": 114, "with_defects": 41.4}, "with boundaries that limit free paths to 1000 nm, at 300 K": {"pure": 657, "with_defects": 71.5}}, "below_which_half_of_the_heat_is_carried_by_relaxation_times_at_300_K": {"frequency_THz": {"pure": 5.8}, "free_path_nm": {"pure": 960}}, "mean_scattering_rates_of_phonons_at_300_K_per_ns": {"1.5 THz": {"by_the_defects": 1.3, "by_their_mass_alone": 0.07, "by_their_bonds_alone": 1.1, "in_the_pure_crystal": 3.2}, "2 THz": {"by_the_defects": 8.1, "by_their_mass_alone": 0.25, "by_their_bonds_alone": 4.6, "in_the_pure_crystal": 6.8}, "3 THz": {"by_the_defects": 200, "by_their_mass_alone": 1.8, "by_their_bonds_alone": 190, "in_the_pure_crystal": 7.6}, "4 THz": {"by_the_defects": 100, "by_their_mass_alone": 12, "by_their_bonds_alone": 110, "in_the_pure_crystal": 4.7}, "6 THz": {"by_the_defects": 79, "by_their_mass_alone": 15, "by_their_bonds_alone": 78, "in_the_pure_crystal": 3.5}, "8 THz": {"by_the_defects": 61, "by_their_mass_alone": 5.9, "by_their_bonds_alone": 59, "in_the_pure_crystal": 8.4}}}, "lowest_resonance": {"frequency_THz": 2.7}, "the_guest's_neighbours": [{"to": "4 As", "distance_Å": 2.3, "stretching_constant_eV_per_Å2": 12.6}], "B's_neighbours_in_the_pure_crystal": [{"to": "4 As", "distance_Å": 2.06, "stretching_constant_eV_per_Å2": 8.9}], "principal_stiffnesses_against_moving_that_atom_alone_eV_per_Å2": {"Cr": [16.4, 16.4, 16.4], "B in the pure crystal": [17.8, 17.8, 17.8]}}, "PBEsol": {"mean_conductivity_at_300_K_without_free_carriers_W_per_m_K": {"pure": 1250, "1e17 per cm³": 1220, "1e18 per cm³": 1010, "1e19 per cm³": 448, "1e20 per cm³": 118, "1e21 per cm³": 33.7}, "defects_per_cm3_that_lower_it_by": {"a tenth": 4.6e+17, "half": 5e+18}, "with_1e20_defects_per_cm3": {"fall_at_300_K_percent": 91, "added_thermal_resistivity_at_300_K_m_K_per_kW": 7.7, "conductivity_at_300_K_with_part_of_the_scattering_W_per_m_K": {"the change of mass alone": 345, "the change of the bonds alone": 124}, "other_conductivities_W_per_m_K": {"at 200 K": {"pure": 2250, "with_defects": 153}, "at 400 K": {"pure": 770, "with_defects": 100}, "at 600 K": {"pure": 382, "with_defects": 80.3}, "with boundaries that limit free paths to 20 nm, at 300 K": {"pure": 24.3, "with_defects": 16.9}, "with boundaries that limit free paths to 100 nm, at 300 K": {"pure": 108, "with_defects": 40.5}, "with boundaries that limit free paths to 1000 nm, at 300 K": {"pure": 569, "with_defects": 71.4}}, "below_which_half_of_the_heat_is_carried_by_relaxation_times_at_300_K": {"frequency_THz": {"pure": 5.4}, "free_path_nm": {"pure": 840}}, "mean_scattering_rates_of_phonons_at_300_K_per_ns": {"1.5 THz": {"by_the_defects": 1.2, "by_their_mass_alone": 0.083, "by_their_bonds_alone": 0.98, "in_the_pure_crystal": 3.5}, "2 THz": {"by_the_defects": 6.1, "by_their_mass_alone": 0.3, "by_their_bonds_alone": 3.9, "in_the_pure_crystal": 7.3}, "3 THz": {"by_the_defects": 230, "by_their_mass_alone": 2.4, "by_their_bonds_alone": 110, "in_the_pure_crystal": 6.9}, "4 THz": {"by_the_defects": 120, "by_their_mass_alone": 16, "by_their_bonds_alone": 130, "in_the_pure_crystal": 4.9}, "6 THz": {"by_the_defects": 68, "by_their_mass_alone": 11, "by_their_bonds_alone": 65, "in_the_pure_crystal": 4.0}, "8 THz": {"by_the_defects": 49, "by_their_mass_alone": 4.4, "by_their_bonds_alone": 48, "in_the_pure_crystal": 11}}}, "lowest_resonance": {"frequency_THz": 2.8}, "the_guest's_neighbours": [{"to": "4 As", "distance_Å": 2.28, "stretching_constant_eV_per_Å2": 12.6}], "B's_neighbours_in_the_pure_crystal": [{"to": "4 As", "distance_Å": 2.07, "stretching_constant_eV_per_Å2": 8.4}], "principal_stiffnesses_against_moving_that_atom_alone_eV_per_Å2": {"Cr": [16.8, 16.8, 16.8], "B in the pure crystal": [16.6, 16.6, 16.6]}}}, "agreement": "At 300 K, 1e20 of these defects per cm³ lower the mean conductivity by 92% in r²SCAN, 93% in HSE06 and 91% in PBEsol. So the methods agree closely on the added resistivity, whose largest value is 1.03 times the smallest. Beside that of the B that it replaces, the guest's mean stiffness is 3% higher in r²SCAN, 8% lower in HSE06 and 1% higher in PBEsol, so they disagree on that change's sign. In every method the change of the bonds alone scatters more than that of mass. The lowest resonance is at 3.0 THz in r²SCAN, 2.7 THz in HSE06 and 2.8 THz in PBEsol.", "structure": {"host": {"cell_in_Å": {"r²SCAN": {"a": 4.787}, "HSE06": {"a": 4.768}, "PBEsol": {"a": 4.778}}, "sites_in_r²SCAN": [["B", "4a", 0.0, 0.0, 0.0], ["As", "4c", 0.25, 0.25, 0.25]], "starting_structure": "a measured one from the Crystallography Open Database"}, "the_guest's_place_in_r²SCAN_as_fractions_of_the_cell": [0.0, 0.0, 0.0], "nearby_atoms_in_r²SCAN_in_Å_from_the_guest_with_x_along_a_and_y_in_the_plane_of_a_and_b": [["Cr", 0.0, 0.0, 0.0], ["As", 1.33, 1.33, 1.33], ["As", -1.33, -1.33, 1.33], ["As", -1.33, 1.33, -1.33], ["As", 1.33, -1.33, -1.33], ["B", 2.44, 2.44, -0.01], ["B", -2.44, -2.44, -0.01], ["B", -2.44, -0.01, -2.44], ["B", 0.01, 2.44, -2.44], ["B", 2.44, -0.01, 2.44], ["B", 0.01, -2.44, 2.44], ["B", 2.44, -2.44, 0.01], ["B", -0.01, -2.44, -2.44], ["B", 2.44, 0.01, -2.44], ["B", -2.44, 2.44, 0.01], ["B", -2.44, 0.01, 2.44], ["B", -0.01, 2.44, 2.44]]}, "notes": {"on all the methods": ["These values are for this defect alone, spread at random, with no clusters or precipitates. The higher concentrations may be far more than the crystal can dissolve.", "A charged defect comes with free carriers or with other defects that balance its charge, and their own scattering is left out, as is any heat that carriers conduct. For a shallow dopant, the free carriers can scatter more than the dopant does.", "Scattering by the defect's spin, or by its hopping between equivalent distortions, is left out.", "Spin–orbit coupling is left out.", "In r²SCAN, the added resistivity at 1e20 per cm³ changes by 4.7% without the finest mesh of wavevectors, by relaxation times, and by 1.5% if the second neighbours' own force constants come from the strain alone.", "In the small supercell, one k-point leaves a force of up to 0.22 eV/Å in r²SCAN on the structure that was relaxed with several. So the defect feels its periodic images strongly there, and the other methods' differences from r²SCAN are less sure.", "The pure crystal's own force constants and scattering rates were calculated once beforehand, in 80 core-hours, which the runs below leave out.", "VASP prints its BRMIX warning once in a charged cell's first, rough run, since that starts from neutral atoms' density. That one is harmless."], "on r²SCAN": ["Left free, it lost some of the symmetry of r²SCAN's structure in the small supercell, but gained only 3 meV by that. The single k-point lacks that symmetry too and is the likely cause, so it was relaxed again with the symmetry held, and that is the structure used."]}, "run_times": ["r²SCAN relaxation in VASP, 3 runs (64 to 216 atoms): 736 to 1,260 s each on 32 vCPUs (AMD EPYC).", "r²SCAN relaxation in VASP (64 atoms): 113 s on 16 vCPUs (Intel Xeon).", "r²SCAN force constants in VASP (64 atoms): 921 s on 16 vCPUs (AMD EPYC).", "the change in the force constants, and the supercell's stability, 4 runs: 1 to 2 s each on 4 vCPUs (AMD EPYC).", "r²SCAN force constants in VASP, 2 runs (216 atoms): 1,535 to 1,703 s each on 32 vCPUs (AMD EPYC, Intel Xeon).", "the change in the force constants, matched between the supercells, 3 runs: 1 s each on 4 vCPUs (Intel Xeon).", "the T-matrix, and the Boltzmann equation in phono3py, 3 runs: 295 to 463 s each on 16 vCPUs (AMD EPYC, Intel Xeon).", "the scattering's phase shifts, for any resonances, 3 runs: 80 to 110 s each on 16 vCPUs (AMD EPYC, Intel Xeon).", "HSE06 relaxation in VASP (64 atoms): 763 s on 16 vCPUs (Intel Xeon).", "HSE06 single point, with the orbitals' phases, in VASP (64 atoms): 342 s on 16 vCPUs (Intel Xeon).", "HSE06 force constants in VASP (64 atoms): 1,880 s on 16 vCPUs (AMD EPYC).", "PBEsol relaxation in VASP (64 atoms): 100 s on 16 vCPUs (AMD EPYC).", "PBEsol force constants in VASP (64 atoms): 392 s on 16 vCPUs (AMD EPYC)."]}